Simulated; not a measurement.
{"formula": "MgMnSiO4", "space_group": "Pnma", "property": "band gap and magnetic moments under pressure", "method": {"name": "r²SCAN+U (U = 1.7 eV on Mn), from cells of slightly less and more volume with the shape and atoms relaxed, at 0 K", "program": "dft", "known_error": "In our tests of r²SCAN on nine mostly stiff crystals without moments, the gap's dE/d ln V was on average 1.0 eV from the measured one and its dE/dP 7 meV per GPa, though a soft crystal's error per GPa can be many times that, and those tests say nothing of a magnet's slopes."}, "notes": ["The remaining notes are on the crystal's structure and ground state.", "In our tests on oxides of divalent Mn or Ni, the gap in r²SCAN with a U was mostly too narrow, by up to 1.8 eV.", "r²SCAN+U can choose the wrong magnetic order, or give one to a crystal that really has none."], "caution": "Some of these results are doubtful; see the notes after them.", "structure": {"cell": {"a": 10.541, "b": 6.136, "c": 4.787}, "sites": [["Mg", "4a", 0, 0, 0], ["Mn", "4c", 0.221, 0.25, 0.4852], ["Si", "4c", 0.4108, 0.25, 0.9212], ["O", "4c", 0.0515, 0.25, 0.7338], ["O", "4c", 0.4159, 0.25, 0.2585], ["O", "8d", 0.1567, 0.537, 0.2766]], "relaxed_in": "r²SCAN+U (U = 1.7 eV on Mn)", "starting_structure": "a calculated one from the Materials Project"}, "values": {"gap_slope_with_pressure_meV_per_GPa": 3.1, "gap_slope_with_log_volume_eV": -0.39, "least_direct_gap_slope_with_log_volume_eV": -0.24, "log_moment_slope_with_log_volume": 0.06, "hydrostatic_bulk_modulus_GPa": 127}, "ground_state": {"method": "r²SCAN+U", "program": "dft", "energy_above_hull_meV_per_atom": 0, "band_gap_eV": 3.59, "magnetic_order": "antiferromagnetic"}, "notes_on_the_results": {"notes": ["With 2% less and more volume (steps of 0.02 in ln V), and the shape and atoms relaxed, in the same magnetic order, the pressure changes by +2.65 and −2.43 GPa, which is a bulk modulus of 127 GPa. Each 1% of volume changes a by 0.48%, b by 0.28% and c by 0.24%.", "The r²SCAN+U gap changes by +6 meV when squeezed and by −9 meV when stretched, so dE/d ln V is −0.39 eV and dE/dP is 3.1 meV per GPa.", "The least direct gap changes by +4 meV when squeezed and by −6 meV when stretched, so its dE/d ln V is −0.24 eV and its dE/dP is 1.9 meV per GPa.", "The integral of the spin density's size, which is 0.70 μB per atom, changes by −0.13% when squeezed and by +0.13% when stretched, so d ln m/d ln V is 0.06.", "A slope of under 1 eV in the volume is within the method's error, so even its sign is unsure."]}, "run_times": {"this_property": ["r²SCAN+U relaxation in a fixed cell, 6 runs (28 atoms, 120 k-points, spin-polarised): from 33 s (2 steps) to 75 s (5 steps) on 16 vCPUs (AMD EPYC), summing to 5.8 min.", "r²SCAN+U single point with band energies, 3 runs (28 atoms, 120 k-points, spin-polarised): from 26 s (bands at 50 k-points) to 36 s (bands at 39 k-points) on 16 vCPUs (AMD EPYC), summing to 95 s.", "Together these used 2.0 vCPU-hours."]}}